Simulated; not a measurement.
{"formula": "Lu2Si2O7", "space_group": "P2_1/c", "property": "elastic stiffness", "method": {"name": "r²SCAN, from the stresses under strains of about 1% with the atoms relaxed, at 0 K", "program": "dft", "known_error": "In our tests of r²SCAN on semiconductors and insulators without moments, the bulk modulus was typically 6% from the measured one (167 crystals), and the shear modulus 4%, mostly too high (57)."}, "notes": ["The constants are the independent ones, in Voigt's notation, with x along a and y in the plane of a and b.", "The first three moduli are a polycrystal's, as Hill's means of Reuss's and Voigt's bounds, and they give the sound speeds and the Debye temperature. The hydrostatic bulk modulus is a single crystal's, in the limit of zero pressure. The minimum conductivity is Cahill's estimate of what vibrations alone would carry in the same solid fully disordered, at high temperature, and isn't the crystal's.", "An elastically stable crystal can still have unstable vibrations.", "The remaining notes are on the crystal's structure and ground state.", "The gap in r²SCAN is typically 20 to 30% too narrow, by our tests."], "structure": {"cell": {"a": 4.703, "b": 10.629, "c": 5.492, "beta": 96.25}, "sites": [["Lu", "4e", 0.3912, 0.1512, 0.5925], ["Si", "4e", 0.1396, 0.613, 0.3534], ["O", "2a", 0, 0, 0], ["O", "4e", 0.1198, 0.2045, 0.2567], ["O", "4e", 0.2958, 0.5504, 0.1301], ["O", "4e", 0.3779, 0.684, 0.5412]], "relaxed_in": "r²SCAN", "starting_structure": "a calculated one from the Open Quantum Materials Database"}, "values": {"bulk_modulus_GPa": 153, "shear_modulus_GPa": 74.0, "young_modulus_GPa": 191, "poisson_ratio": 0.29, "elastically_stable": true, "elastic_constants_GPa": {"C11": 215, "C12": 121, "C13": 113, "C22": 277, "C23": 95.4, "C33": 234, "C44": 70.2, "C55": 104, "C66": 94.1, "C15": -5.3, "C25": -16.1, "C35": 35.8, "C46": -31.6}, "density_g_per_cm3": 6.3, "hydrostatic_bulk_modulus_GPa": 152, "bulk_modulus_bounds_GPa": [152, 154], "shear_modulus_bounds_GPa": [68.0, 80.0], "universal_anisotropy_index": 0.89, "bulk_over_shear_modulus": 2.07, "young_moduli_along_x_y_z_GPa": [135, 199, 154], "linear_compressibilities_along_x_y_z_per_TPa": [2.37, 1.68, 2.52], "longitudinal_sound_speed_km_per_s": 6.32, "transverse_sound_speed_km_per_s": 3.43, "mean_sound_speed_km_per_s": 3.82, "debye_temperature_K": 492, "minimum_lattice_thermal_conductivity_W_per_m_K": 1.4}, "measured": ["Measured on Lu2Si2O7 (C2/m): Young's modulus 178 GPa.", "Measured on Lu2Si2O7 (beta (type C), C2/m): Young's modulus 198 GPa (ceramic, 300 K, nanoindentation).", "Measured on Lu2Si2O7 (thortveitite type, monoclinic, C2/m): density 6.23 g/cm³.", "Measured on Lu2Si2O7 (type C (monoclinic), C2/m): density 6.1 g/cm³ (powder, X-ray density)."], "ground_state": {"method": "r²SCAN", "program": "dft", "energy_above_hull_meV_per_atom": 0, "magnetic_order": "none"}, "run_times": {"this_property": ["r²SCAN relaxation in a fixed cell for the elastic constants, 9 runs (22 atoms, 72 k-points): from 11 s (1 step) to 32 s (5 steps) on 16 vCPUs (AMD EPYC), summing to 3.4 min."]}}